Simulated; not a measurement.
{"formula": "ThRu2B2", "space_group": "Fddd", "property": "optical response and colour of a metal", "method": {"name": "r²SCAN", "program": "dft", "known_error": "In our tests on 21 metals, its reflectance near 633 nm missed the measured one by 4 percentage points in the median, but by 19 to 28 in copper, TiN and AuAl₂, and in an earlier test by 38 in VN."}, "notes": ["The spectrum is that of independent particles, without local fields or spin–orbit coupling. The free electrons' damping isn't calculated, but taken as 0.1 eV. The transitions between bands are smeared by 0.1 eV, and their lifetimes, which would smooth peaks and dips, are left out.", "A reflectance is a flat surface's at normal incidence, and the colour is that of its mirror reflection in daylight. They and ε are means over polarisations. The film is free-standing and has that mean ε, and the sunlight is AM1.5G. The sphere is far smaller than the wavelength, and a value for a range is a mean over photon energy. The dip is the lowest clear local minimum from 390 to 750 nm, and its place is only rough.", "The lowest plasmon is taken as the first energy at which ε₁ rises through zero with an ε₂ under 2, or under 5 if that zero is sharp. The strongest peak of energy loss can lie far higher. Over 8 eV ε₁ often grazes zero, so the plasmon can be many eV wide, and another zero could have counted. Its energy hasn't been tested against measurement."], "structure": {"origin_choice": 2, "cell": {"a": 6.532, "b": 9.023, "c": 10.087}, "sites": [["Th", "8a", 0.125, 0.125, 0.125], ["Ru", "16g", 0.125, 0.125, 0.4878], ["B", "16f", 0.125, 0.443, 0.125]], "relaxed_in": "r²SCAN", "starting_structure": "a calculated one from the Materials Project"}, "values": {"unscreened_plasma_energy_of_free_electrons_eV": 3.41, "least_unscreened_plasma_energy_over_polarisations_eV": 2.86, "polarisation_of_plasmon_and_onset": "along b", "lowest_plasmon_eV": 16.13, "interband_onset_eV": null, "reflectance_percent": {"450 nm": 48, "550 nm": 49, "633 nm": 54, "650 nm": 54}, "permittivity_at_633_nm": {"ε1": 9.0, "ε2": 26}, "dip_in_reflectance": {"wavelength_nm": 520, "reflectance_percent": 47}, "interband_ε2": {"0.5 eV": 32, "0.75 eV": 19, "1 eV": 16, "1.25 eV": 17, "1.5 eV": 19, "2 eV": 25, "3 eV": 19, "5 eV": 10}, "colour_CIELAB": {"L*": 76, "a*": 3, "b*": 2, "C*": 4}, "sunlight_absorbed_by_an_opaque_piece_percent": 49, "daylight_through_a_10_nm_film_percent": 22, "width_of_hyperbolic_range_eV": 0.0, "absorption_of_a_small_sphere_in_water_um2_per_um3": {"400 to 700 nm": 10, "700 to 1350 nm": 4.0}, "mean_interband_ε2_from_800_to_2500_nm": 19}, "ground_state": {"method": "r²SCAN", "program": "dft", "energy_above_hull_meV_per_atom": 0, "magnetic_order": "none"}, "notes_on_the_results": {"notes": ["The free electrons' plasma energy is 3.41 eV (3.2 along a, 4.1 along b and 2.9 along c). The plasmon is given for light polarised along b, where the crystal conducts best. That polarisation's ε₁ first rises through zero at 0.94 eV, but with an ε₂ of 15 that is too damped to count as a plasmon. The lowest zero that is sharp, or has little loss, is the plasmon at 16.13 eV.", "Up to 8 eV, the mean ε₂ of the transitions between bands has a local peak of 26 at 1.9 eV. For light polarised along b, the ε₂ of the transitions between bands is already over 1 at 0.3 eV, the lowest energy that is looked at, so no onset is given. A clear window, in which it stays under 1 just above the plasmon, is looked for only where the plasmon lies under 5 eV.", "At 633 nm, depending on the polarisation, it reflects 57% along a, 55% along b and 50% along c, a contrast of 7 points.", "The absorption of a small sphere of it in water has no strong, clear peak between 0.5 and 5 eV, but rises to 48 μm² per μm³ by 5 eV. The sphere's plasmon needs ε₁ near −3.5 and a small ε₂.", "From 5.54 eV to 6.94 eV, ε₁ is negative for one polarisation and positive for another, and that is the widest of several such stretches. But to count as hyperbolic it has to be larger in size than ε₂ in both, and no such range is 0.05 eV wide. Within that stretch it comes nearest at 6.60 eV, where ε is 1.2 + 8.4i along a, −1.9 + 6.1i along b and −0.63 + 6.4i along c."]}, "run_times": {"this_property": ["r²SCAN single point with independent-particle optics (10 atoms, 8×8×8 k-mesh, 90 empty bands): 26 min on 4 vCPUs (AMD EPYC)."]}}